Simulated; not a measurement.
{"material": "I4/mcm Ni₂B(101) on P6₄22 TaSi₂(10-10)", "family": "joints between two conductors", "design": {"substrate": "TaSi2", "film": "Ni2B", "fit": 1}, "method": "One abrupt interface between two stoichiometric slabs in vacuum, at 0 K, with the film strained to the substrate. Indices are on the axes of each space group's standard setting. Each crystal was relaxed beforehand in r²SCAN+rVV10 in VASP. The learned potential PET-MAD ranked its faces and endings, and with D3 chose the arrangement, and but for magnetic metals and some other magnets set the film's thinning and inner displacements and each slab's far face, which DFT holds as they are. r²SCAN+rVV10 in our DFT code (PAW, 480 eV, dipole correction) relaxed up to 6 Å on each side of the interface, and the same atoms of each slab alone, for up to three pairs of endings. The values are those of the pair with the highest work of separation less the cost of its two cuts, which is the potential's less what the bare slabs gain in DFT.", "check_against_measurements": {"summary": "The works were compared with published values for 30 pairs. The 6 pairs of solid elements, whose values rest on estimated surface energies, were 0.27 J/m² off (root mean square), but the 24 of a metal on a carbide, nitride or boride, mostly measured as liquid drops and then raised by 28% (the median by which the solid metals' calculated surface energies exceed their liquids' measured surface tensions), were 1.3 J/m² too high on average, and their differences hardly beat predicting none (1.15 against 1.26 J/m²). The work functions of 41 faces, nearly all of elements, were 0.31 eV off, and 0.11 eV too low on average. Works between other compounds, and the distance, are unchecked. About a fifth of the library was added after this comparison: most of its magnets, ordered alloys and semimetals, every crystal of over 24 atoms, and those with Pr, Nd or a noble gas.", "properties": {"work of separation": {"bar": "missed, with an error in a change of 1.18 J/m², against a bar of 0.45 and 1.44 for predicting no change", "least_change_taken_as_resolved": "1.45 J/m²"}, "contact potential": {"bar": "missed, with an error in a change of 0.41 eV, against a bar of 0.30 and 0.82 for predicting no change", "least_change_taken_as_resolved": "0.45 eV"}}}, "warnings": ["Nothing tests how far the two crystals would react in time, or whether this interface could be grown. Other faces, endings or oxygen contents can give very different values."], "substrate": {"formula": "TaSi2", "space_group": "P6_422", "lattice_lengths_A": [4.767, 4.767, 6.553], "face": "(10-10)", "cells_in_the_ending": 1, "outer_planes_before_relaxing": "Si₂, Si at 0.7 Å, Ta₂ at 1.4 Å, Si at 2.2 Å", "on_the_relaxed_bare_face": "each element's outermost atom lies at a depth of 0.0 Å for Si and 1.2 Å for Ta", "bare_work_function_eV": 4.47}, "film": {"formula": "Ni2B", "space_group": "I4/mcm", "lattice_lengths_A": [4.922, 4.922, 4.195], "face": "(101)", "cells_in_the_ending": 1, "outer_planes_before_relaxing": "NiB, Ni at 0.5 Å, NiB at 1.7 Å, Ni at 2.1 Å", "on_the_relaxed_bare_face": "each element's outermost atom lies at a depth of 0.0 Å for Ni and 0.2 Å for B", "note": "The lattice lengths are the unstrained crystal's, and the bare levels the strained film's.", "bare_work_function_eV": 4.99}, "fit": "2 cells of Ni₂B(101) on 1 of TaSi₂(10-10), with [010] along [1-210], in 31.2 Å² and 69 atoms; the film is strained by +1.3% and −3.1% in the plane and +1.2% along its normal", "values": {"work_of_separation_J_per_m2": 4.91, "shortest_distance_across_A": 2.11, "contact_potential_eV": 0.51}, "standard_errors": {"work_of_separation_J_per_m2": 0.11, "contact_potential_eV": 0.32, "shortest_distance_across_A": 0.07}, "definitions": {"work_of_separation_J_per_m2": "The energy to part the interface into two relaxed slabs, with the film still strained.", "shortest_distance_across_A": "The shortest distance between an atom of the substrate and one of the film.", "contact_potential_eV": "The film's work function less the substrate's, on the bare faces that join.", "standard_errors": "Rough allowances for tied endings, a field in a slab, charge in r²SCAN's bands or a semimetal's gap on the k-mesh. They aren't statistical, and leave out the method's own error."}, "search": ["the learned potential PET-MAD, with D3's dispersion, relaxed 32 placings of 2 pairs of endings, and has a work of separation of 4.90 J/m² for this one", "TaSi₂ ends, before relaxing and in one cell of its face, in Si₂, Si at 0.7 Å, Ta₂ at 1.4 Å, Si at 2.2 Å", "Ni₂B ends, before relaxing and in one cell of its face, in NiB, Ni at 0.5 Å, NiB at 1.7 Å, Ni at 2.1 Å"], "other_endings": ["in the same DFT with TaSi₂ ending in Ta, Si₂ at 0.7 Å, Si at 1.3 Å, Ta₂ at 2.1 Å, which ranks 0.23 J/m² behind: contact potential +1.15 eV and work of separation 4.68 J/m², with a bare work function of 3.83 eV for TaSi₂ and B–Ta nearest across (its joined cell's furthest atom, of Ni, moved 0.30 Å)", "another pair of endings ties with the first, in this ranking or in the potential's alone, so its values could have come first"], "bonding": "shortest distance across 2.11 Å (B–Si, the film's atom first); contacts within 1.17 times their covalent radii and 0.7 Å of both atoms' shortest: B–Si 3.2 per nm² at 2.11 Å, Ni–Si 35.2 per nm² at 2.15–2.53 Å, B–Ta 6.4 per nm² at 2.63–2.75 Å, Ni–Ta 9.6 per nm² at 2.76–2.96 Å", "structure": {"cell_A": [[4.767, 0.0, 0.0], [0.0, 6.553, 0.0], [0.0, 0.0, 35.84]], "symbols": "Ta Si Si Si Ta Ta Si Si Si Ta Si Si Si Ta Ta Si Si Si Ta Si Si Si Ta Ta Si Si Si Ni B Ni Ni B Ni Ni B Ni Ni B Ni Ni B Ni Ni B Ni Ni B Ni Ni B Ni Ni B Ni Ni B Ni Ni B Ni Ni B Ni Ni B Ni Ni B Ni", "substrate_atoms": 27, "positions_from_the_learned_potential_A": [[2.38, 4.37, 6.81], [3.48, 0.06, 7.12], [1.29, 2.12, 7.12], [0.0, 4.37, 7.76], [1.2, 6.54, 8.57], [3.57, 2.2, 8.58], [2.38, 4.37, 9.4], [1.23, 2.19, 9.95], [3.54, 6.55, 9.94], [4.77, 4.37, 10.65], [1.25, 0.0, 11.27], [3.52, 2.18, 11.28], [2.38, 4.37, 11.92], [3.58, 0.0, 12.67], [1.19, 2.18, 12.67], [0.01, 4.37, 13.4], [3.62, 2.19, 14.05], [1.13, 6.54, 14.07], [2.4, 4.39, 14.68], [3.66, 0.02, 15.37], [1.1, 2.15, 15.31], [0.03, 4.38, 15.96], [1.18, 0.0, 16.82], [3.53, 2.19, 16.74], [2.54, 4.44, 17.29], [1.12, 2.58, 17.81], [3.71, 6.51, 18.13], [2.18, 3.46, 29.03], [0.61, 4.82, 28.8], [4.52, 2.88, 28.64], [3.78, 4.87, 27.54], [0.62, 6.19, 27.29], [1.4, 4.26, 26.96], [4.57, 2.97, 25.89], [0.61, 1.03, 25.65], [4.56, 5.64, 25.39], [1.41, 4.36, 24.29], [0.6, 2.41, 24.03], [3.8, 3.75, 23.77], [4.58, 5.72, 22.7], [0.59, 3.82, 22.37], [4.54, 1.91, 22.15], [3.81, 3.89, 20.94], [0.64, 5.16, 20.81], [1.39, 3.22, 20.47], [4.52, 1.84, 19.4], [0.64, 6.44, 19.38], [4.59, 4.37, 18.47], [4.56, 0.18, 29.03], [2.99, 1.54, 28.8], [2.14, 6.15, 28.64], [1.39, 1.59, 27.54], [3.0, 2.92, 27.29], [3.78, 0.98, 26.96], [2.18, 6.25, 25.89], [2.99, 4.31, 25.65], [2.18, 2.37, 25.39], [3.79, 1.08, 24.29], [2.99, 5.69, 24.03], [1.41, 0.47, 23.77], [2.16, 2.48, 22.68], [3.0, 0.52, 22.44], [2.22, 5.08, 22.16], [1.39, 0.54, 21.18], [2.97, 1.9, 20.86], [3.77, 6.44, 20.59], [2.16, 5.18, 19.31], [2.99, 3.16, 19.24], [2.2, 1.22, 19.07]], "relaxed_positions_A": [[2.38, 4.37, 6.81], [3.48, 0.06, 7.12], [1.29, 2.12, 7.12], [0.0, 4.37, 7.76], [1.2, 6.54, 8.57], [3.57, 2.2, 8.58], [2.38, 4.37, 9.4], [1.23, 2.19, 9.95], [3.54, 6.55, 9.94], [4.77, 4.37, 10.65], [1.25, 0.0, 11.27], [3.52, 2.18, 11.28], [2.38, 4.37, 11.92], [3.58, 0.0, 12.67], [1.19, 2.18, 12.67], [0.0, 4.37, 13.4], [3.62, 2.19, 14.07], [1.13, 6.55, 14.09], [2.4, 4.37, 14.7], [3.64, 0.01, 15.42], [1.1, 2.18, 15.37], [0.02, 4.39, 15.99], [1.2, 0.02, 16.87], [3.5, 2.21, 16.8], [2.5, 4.44, 17.33], [1.12, 2.59, 17.92], [3.72, 6.51, 18.2], [2.19, 3.42, 29.14], [0.62, 4.78, 28.91], [4.54, 2.84, 28.74], [3.79, 4.83, 27.65], [0.63, 6.16, 27.39], [1.41, 4.23, 27.06], [4.58, 2.93, 25.99], [0.62, 0.99, 25.75], [4.58, 5.61, 25.5], [1.42, 4.32, 24.4], [0.62, 2.38, 24.14], [3.81, 3.71, 23.88], [4.6, 5.69, 22.79], [0.62, 3.78, 22.48], [4.57, 1.87, 22.25], [3.84, 3.86, 21.03], [0.67, 5.13, 20.92], [1.42, 3.19, 20.6], [4.53, 1.82, 19.49], [0.65, 6.42, 19.44], [4.57, 4.37, 18.51], [4.57, 0.15, 29.14], [3.01, 1.51, 28.91], [2.15, 6.12, 28.74], [1.41, 1.56, 27.65], [3.01, 2.88, 27.39], [3.79, 0.95, 27.06], [2.2, 6.21, 25.99], [3.01, 4.27, 25.75], [2.19, 2.33, 25.5], [3.81, 1.05, 24.4], [3.0, 5.66, 24.14], [1.43, 0.44, 23.88], [2.18, 2.44, 22.78], [3.02, 0.48, 22.55], [2.24, 5.05, 22.27], [1.42, 0.5, 21.26], [3.0, 1.87, 20.96], [3.8, 6.41, 20.67], [2.18, 5.16, 19.4], [3.01, 3.15, 19.34], [2.21, 1.2, 19.15]], "largest_force_eV_per_A": 0.021}, "run_times": ["structure search with the learned potential PET-MAD and D3 (69 atoms): 135 s on 16 vCPUs (AMD EPYC).", "r²SCAN+rVV10 relaxation of a slab in our DFT code, 5 runs (27 to 69 atoms): 45 to 149 s each on 16 vCPUs (AMD EPYC).", "r²SCAN+rVV10 single point of a slab in our DFT code, 5 runs (27 to 69 atoms): 22 to 203 s each on 16 vCPUs (AMD EPYC)."]}